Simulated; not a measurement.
{"formula": "ZnMoF5", "space_group": "P2_1/c", "property": "orbital make-up of the electronic states", "method": {"name": "r²SCAN+U (U = 2.7 eV on Mo), with Löwdin's projections of the states", "program": "our DFT code", "known_error": "In our tests on eleven compounds of Cr to Ni, VASP's U, which acts on other orbitals than our DFT code's, gave the d states 1 to 9 points more of the valence edge, in one made the lowest empty state another band's, and moved the d states' centre up by up to 0.4 eV and the anion's p down by up to 0.6 in the five where those were compared, while another choice of orbitals often changes a share by 10 to 60% of itself."}, "notes": ["Our DFT code projects the states on free atoms' orbitals, made orthogonal by Löwdin's method, and our own script averages over energy, so counts and shares are approximate.", "A shell's centre is the mean energy of the middle 80% of its filled states, over all its element's atoms, and its marks are the means around their 10% and 90% points. Its count includes its share of the bonds, so a formally empty shell has one too.", "What a shell has below the lowest energy that is counted, as in the 2s bands of N, O and F, is left out, so its count can be short.", "In our tests against measurement (in arXiv:1505.05245 and arXiv:2007.11150), r²SCAN put the d states of Zn and Cd 1.6 to 3.2 eV too high.", "Energies are from the valence-band top, and states are counted down to −12 eV, or −17 for Zn 3d. A shell may have gaps between its marks, so its centre is a mean and needn't be a level. Weight in a distant band can pull a mark far out, and the centre too.", "The U lowers the filled states of the shell that it acts on and raises the empty ones, so these figures depend on its size.", "The shares of the highest filled and the lowest empty state are means over any states that are degenerate with them. Those within 0.3 eV can differ, since a flatter band nearby can outweigh that state.", "The remaining notes are on the crystal's structure and ground state.", "The gap in r²SCAN+U may be too narrow, but a U on Mo or W can also open a gap in a crystal that is really a metal.", "r²SCAN+U can choose the wrong magnetic order, or give one to a crystal that really has none."], "caution": "Some of these results are doubtful; see the notes after them.", "values": {"filled_shells": {"Zn 3d": {"electrons_per_atom": 9.9, "centre_eV": -4.94, "lower_mark_eV": -6.6, "upper_mark_eV": -3.0}, "Mo 4d": {"electrons_per_atom": 3.8, "centre_eV": -2.5, "lower_mark_eV": -6.6, "upper_mark_eV": -0.1}, "F 2p": {"electrons_per_atom": 5.7, "centre_eV": -4.57, "lower_mark_eV": -6.6, "upper_mark_eV": -2.9}}, "shares_within_0.3_eV_of_the_valence_band_top_percent": {"Mo 4d": 66, "F 2p": 30, "Zn 3d": 1, "the rest": 3}, "shares_within_0.3_eV_of_the_conduction_band_bottom_percent": {"Mo 4d": 6, "F 2p": 4, "the rest": 89}, "shares_of_the_highest_filled_state_percent": {"Mo 4d": 65, "F 2p": 32, "Zn 3d": 1, "the rest": 3}, "shares_of_the_lowest_empty_state_percent": {"F 2p": 3, "Mo 4d": 2, "the rest": 95}, "other_spins_edge_below_the_valence_band_top_eV": 2.35, "other_spins_edge_above_the_conduction_band_bottom_eV": 0.2, "top_and_bottom_have_opposite_spins": false}, "structure": {"cell": {"a": 5.079, "b": 10.223, "c": 7.736, "beta": 108.08}, "sites": [["Zn", "4e", -0.0124, -0.0011, 0.2832], ["Mo", "4e", 0.4074, 0.2417, 0.1341], ["F", "4e", 0.0778, 0.118, 0.1111], ["F", "4e", 0.1572, 0.1026, 0.5149], ["F", "4e", 0.2439, 0.6428, 0.8222], ["F", "4e", 0.3641, 0.5838, 0.2507], ["F", "4e", 0.3768, 0.1751, 0.874]], "relaxed_in": "r²SCAN+U (U = 2.7 eV on Mo)", "starting_structure": "a calculated one from the Alexandria database"}, "ground_state": {"method": "r²SCAN+U", "program": "our DFT code", "energy_above_hull_meV_per_atom": 67, "magnetic_order": "ferromagnetic", "kind_of_order_is_decided_in_this_method": false}, "notes_on_the_results": {"notes": ["The rest of the states lies in shells that aren't named, such as most elements' outer s, or in no orbital, as between the atoms. At the conduction-band bottom it is so large that the named shells are a poor description. Most metals' empty p shells aren't projected on, so their neighbours' counts and shares take in part of that weight.", "The remaining notes are on the crystal's structure and ground state.", "The magnetic order is undecided, since the lowest states are too close to rank with confidence.", "The gap depends on the order: in r²SCAN+U and on the same k-points, another state, with opposed spins and no net moment, has a gap that is 0.12 eV wider."]}, "run_times": {"this_property": ["Our DFT code, r²SCAN+U single point with density of states (28 atoms, 60 k-points, 576-point k-mesh for the density of states, spin-polarised): 2.9 min on 16 vCPUs (AMD EPYC)."]}}